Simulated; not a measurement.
{"series": "dissociative adsorption, as the face changes (reaction: Al(CH₃)₃(g) → Al(CH₃)₂* + CH₃*; crystal: AlN; cover of the other sites: none)", "what_changes": "the face", "about": "These values are gathered from the members' own records, and the series may have further members that aren't given here. A pair of members is compared in the methods that have both. The methods disagree on it if two put it in opposite orders, each by more than any stated margin, and it's otherwise too close to tell if one is within that margin. Signs are counted likewise. A percentage is null where the mean size is within the margin. Agreement between methods doesn't show that they're right.", "quantities": [{"quantity": "the barrier from the lowest earlier minimum on the surface to the saddle, in eV", "methods_and_checks": ["Plane-wave PAW DFT on slabs in the DFT code, with no zero-point terms. A learned potential proposed the structures, r²SCAN+rVV10 converged them, and any other method is a single point on those. This sort of step missed our check against measurements. Against 3 measured activation energies of hydrides' and HCl's sticking on Si(001) and Ge(001), with zero-point terms added and the lowest of our mechanisms for each, r²SCAN+rVV10 was off by 0.33 eV on average (98% of their mean size), and too low in each. On the same structures the error was 0.26 eV (77%) in HSE06-D3(BJ), 0.21 eV (62%) in rev-vdW-DF2, 0.19 eV (57%) in RPBE. An apparent activation energy of sticking is only a rough measure of the saddle's energy from the gas. RPBE has no dispersion term, so can put a state that dispersion binds, as it does a large adsorbed molecule, far too high. The methods' agreement is therefore also counted without it."], "members": [{"member": "(000-1)-2×2 with metal adatoms, at an adatom and the nearest rest atom (bare Al and bare N)", "note": "Its own record lists a doubt.", "r²SCAN+rVV10": 0.07, "HSE06-D3(BJ)": 0.06, "rev-vdW-DF2": 0.08, "RPBE": 0.1, "ωB97M-V": 0.07}, {"member": "(10-10), at two bonded surface atoms (bare Al and bare N)", "note": "In its lowest product a fragment is also bonded to a further atom of the surface, and other members may have missed such a form.", "r²SCAN+rVV10": 0.07, "HSE06-D3(BJ)": 0.07, "rev-vdW-DF2": 0.05, "RPBE": 0.07, "ωB97M-V": 0.02}, {"member": "(11-20), at two bonded surface atoms (bare Al and bare N)", "note": "No stable product was found."}], "agreement": {"margin": 0.03, "all methods but RPBE": {"on_each_member's_sign": {"agree": 1, "disagree": 0, "too_close_to_tell": 1}, "on_each_pair's_order": {"agree": 0, "disagree": 0, "too_close_to_tell": 1}}, "all methods": {"on_each_member's_sign": {"agree": 1, "disagree": 0, "too_close_to_tell": 1}, "on_each_pair's_order": {"agree": 0, "disagree": 0, "too_close_to_tell": 1}}, "HSE06-D3(BJ) against r²SCAN+rVV10": {"on_each_member's_sign": {"agree": 2, "disagree": 0}, "on_each_pair's_order": {"agree": 0, "disagree": 0, "too_close_to_tell": 1}, "mean_difference": -0.005, "mean_absolute_difference_as_percent_of_the_mean_size": 7.1, "mean_absolute_difference_in_changes_between_members_as_percent_of_their_mean_size": null}, "rev-vdW-DF2 against r²SCAN+rVV10": {"on_each_member's_sign": {"agree": 2, "disagree": 0}, "on_each_pair's_order": {"agree": 0, "disagree": 0, "too_close_to_tell": 1}, "mean_difference": -0.005, "mean_absolute_difference_as_percent_of_the_mean_size": 21.4, "mean_absolute_difference_in_changes_between_members_as_percent_of_their_mean_size": null}, "ωB97M-V against r²SCAN+rVV10": {"on_each_member's_sign": {"agree": 1, "disagree": 0, "too_close_to_tell": 1}, "on_each_pair's_order": {"agree": 0, "disagree": 0, "too_close_to_tell": 1}, "mean_difference": -0.025, "mean_absolute_difference_as_percent_of_the_mean_size": 35.7, "mean_absolute_difference_in_changes_between_members_as_percent_of_their_mean_size": null}, "RPBE against r²SCAN+rVV10": {"on_each_member's_sign": {"agree": 2, "disagree": 0}, "on_each_pair's_order": {"agree": 0, "disagree": 0, "too_close_to_tell": 1}, "mean_difference": 0.015, "mean_absolute_difference_as_percent_of_the_mean_size": 21.4, "mean_absolute_difference_in_changes_between_members_as_percent_of_their_mean_size": null}}}, {"quantity": "the largest rise on the whole way from the reactants to the products, any desorption included, in eV", "methods_and_checks": ["Plane-wave PAW DFT on slabs in the DFT code, with no zero-point terms. A learned potential proposed the structures, r²SCAN+rVV10 converged them, and any other method is a single point on those. This sort of step missed our check against measurements. Against 3 measured activation energies of hydrides' and HCl's sticking on Si(001) and Ge(001), with zero-point terms added and the lowest of our mechanisms for each, r²SCAN+rVV10 was off by 0.33 eV on average (98% of their mean size), and too low in each. On the same structures the error was 0.26 eV (77%) in HSE06-D3(BJ), 0.21 eV (62%) in rev-vdW-DF2, 0.19 eV (57%) in RPBE. An apparent activation energy of sticking is only a rough measure of the saddle's energy from the gas. RPBE has no dispersion term, so can put a state that dispersion binds, as it does a large adsorbed molecule, far too high. The methods' agreement is therefore also counted without it."], "members": [{"member": "(000-1)-2×2 with metal adatoms, at an adatom and the nearest rest atom (bare Al and bare N)", "note": "Its own record lists a doubt.", "r²SCAN+rVV10": 0.07, "HSE06-D3(BJ)": 0.06, "rev-vdW-DF2": 0.08, "RPBE": 0.1, "ωB97M-V": 0.07}, {"member": "(10-10), at two bonded surface atoms (bare Al and bare N)", "note": "In its lowest product a fragment is also bonded to a further atom of the surface, and other members may have missed such a form.", "r²SCAN+rVV10": 0.07, "HSE06-D3(BJ)": 0.07, "rev-vdW-DF2": 0.05, "RPBE": 0.07, "ωB97M-V": 0.02}, {"member": "(11-20), at two bonded surface atoms (bare Al and bare N)", "note": "No stable product was found."}], "agreement": {"margin": 0.03, "all methods but RPBE": {"on_each_member's_sign": {"agree": 1, "disagree": 0, "too_close_to_tell": 1}, "on_each_pair's_order": {"agree": 0, "disagree": 0, "too_close_to_tell": 1}}, "all methods": {"on_each_member's_sign": {"agree": 1, "disagree": 0, "too_close_to_tell": 1}, "on_each_pair's_order": {"agree": 0, "disagree": 0, "too_close_to_tell": 1}}, "HSE06-D3(BJ) against r²SCAN+rVV10": {"on_each_member's_sign": {"agree": 2, "disagree": 0}, "on_each_pair's_order": {"agree": 0, "disagree": 0, "too_close_to_tell": 1}, "mean_difference": -0.005, "mean_absolute_difference_as_percent_of_the_mean_size": 7.1, "mean_absolute_difference_in_changes_between_members_as_percent_of_their_mean_size": null}, "rev-vdW-DF2 against r²SCAN+rVV10": {"on_each_member's_sign": {"agree": 2, "disagree": 0}, "on_each_pair's_order": {"agree": 0, "disagree": 0, "too_close_to_tell": 1}, "mean_difference": -0.005, "mean_absolute_difference_as_percent_of_the_mean_size": 21.4, "mean_absolute_difference_in_changes_between_members_as_percent_of_their_mean_size": null}, "ωB97M-V against r²SCAN+rVV10": {"on_each_member's_sign": {"agree": 1, "disagree": 0, "too_close_to_tell": 1}, "on_each_pair's_order": {"agree": 0, "disagree": 0, "too_close_to_tell": 1}, "mean_difference": -0.025, "mean_absolute_difference_as_percent_of_the_mean_size": 35.7, "mean_absolute_difference_in_changes_between_members_as_percent_of_their_mean_size": null}, "RPBE against r²SCAN+rVV10": {"on_each_member's_sign": {"agree": 2, "disagree": 0}, "on_each_pair's_order": {"agree": 0, "disagree": 0, "too_close_to_tell": 1}, "mean_difference": 0.015, "mean_absolute_difference_as_percent_of_the_mean_size": 21.4, "mean_absolute_difference_in_changes_between_members_as_percent_of_their_mean_size": null}}}, {"quantity": "the saddle's energy from the gas, in eV", "methods_and_checks": ["Plane-wave PAW DFT on slabs in the DFT code, with no zero-point terms. A learned potential proposed the structures, r²SCAN+rVV10 converged them, and any other method is a single point on those. This sort of step missed our check against measurements. Against 3 measured activation energies of hydrides' and HCl's sticking on Si(001) and Ge(001), with zero-point terms added and the lowest of our mechanisms for each, r²SCAN+rVV10 was off by 0.33 eV on average (98% of their mean size), and too low in each. On the same structures the error was 0.26 eV (77%) in HSE06-D3(BJ), 0.21 eV (62%) in rev-vdW-DF2, 0.19 eV (57%) in RPBE. An apparent activation energy of sticking is only a rough measure of the saddle's energy from the gas. RPBE has no dispersion term, so can put a state that dispersion binds, as it does a large adsorbed molecule, far too high. The methods' agreement is therefore also counted without it."], "members": [{"member": "(000-1)-2×2 with metal adatoms, at an adatom and the nearest rest atom (bare Al and bare N)", "note": "Its own record lists a doubt.", "r²SCAN+rVV10": -3.49, "HSE06-D3(BJ)": -3.83, "rev-vdW-DF2": -3.05, "RPBE": -1.97, "ωB97M-V": -3.6}, {"member": "(10-10), at two bonded surface atoms (bare Al and bare N)", "note": "In its lowest product a fragment is also bonded to a further atom of the surface, and other members may have missed such a form.", "r²SCAN+rVV10": -2.94, "HSE06-D3(BJ)": -3.17, "rev-vdW-DF2": -2.66, "RPBE": -1.62, "ωB97M-V": -3.04}, {"member": "(11-20), at two bonded surface atoms (bare Al and bare N)", "note": "No stable product was found."}], "agreement": {"margin": 0.03, "all methods but RPBE": {"on_each_member's_sign": {"agree": 2, "disagree": 0}, "on_each_pair's_order": {"agree": 1, "disagree": 0}}, "all methods": {"on_each_member's_sign": {"agree": 2, "disagree": 0}, "on_each_pair's_order": {"agree": 1, "disagree": 0}}, "HSE06-D3(BJ) against r²SCAN+rVV10": {"on_each_member's_sign": {"agree": 2, "disagree": 0}, "on_each_pair's_order": {"agree": 1, "disagree": 0}, "mean_difference": -0.285, "mean_absolute_difference_as_percent_of_the_mean_size": 8.9, "mean_absolute_difference_in_changes_between_members_as_percent_of_their_mean_size": 20.0}, "rev-vdW-DF2 against r²SCAN+rVV10": {"on_each_member's_sign": {"agree": 2, "disagree": 0}, "on_each_pair's_order": {"agree": 1, "disagree": 0}, "mean_difference": 0.36, "mean_absolute_difference_as_percent_of_the_mean_size": 11.2, "mean_absolute_difference_in_changes_between_members_as_percent_of_their_mean_size": 29.1}, "ωB97M-V against r²SCAN+rVV10": {"on_each_member's_sign": {"agree": 2, "disagree": 0}, "on_each_pair's_order": {"agree": 1, "disagree": 0}, "mean_difference": -0.105, "mean_absolute_difference_as_percent_of_the_mean_size": 3.3, "mean_absolute_difference_in_changes_between_members_as_percent_of_their_mean_size": 1.8}, "RPBE against r²SCAN+rVV10": {"on_each_member's_sign": {"agree": 2, "disagree": 0}, "on_each_pair's_order": {"agree": 1, "disagree": 0}, "mean_difference": 1.42, "mean_absolute_difference_as_percent_of_the_mean_size": 44.2, "mean_absolute_difference_in_changes_between_members_as_percent_of_their_mean_size": 36.4}}}, {"quantity": "the adsorption energy, in eV", "methods_and_checks": ["Plane-wave PAW DFT on slabs in the DFT code, with no zero-point terms. A learned potential proposed the structures, r²SCAN+rVV10 converged them, and any other method is a single point on those. This sort of step missed our check against measurements. Against 3 measured activation energies of hydrides' and HCl's sticking on Si(001) and Ge(001), with zero-point terms added and the lowest of our mechanisms for each, r²SCAN+rVV10 was off by 0.33 eV on average (98% of their mean size), and too low in each. On the same structures the error was 0.26 eV (77%) in HSE06-D3(BJ), 0.21 eV (62%) in rev-vdW-DF2, 0.19 eV (57%) in RPBE. An apparent activation energy of sticking is only a rough measure of the saddle's energy from the gas. RPBE has no dispersion term, so can put a state that dispersion binds, as it does a large adsorbed molecule, far too high. The methods' agreement is therefore also counted without it."], "members": [{"member": "(000-1)-2×2 with metal adatoms, at an adatom and the nearest rest atom (bare Al and bare N)", "note": "Its own record lists a doubt.", "r²SCAN+rVV10": -3.57, "HSE06-D3(BJ)": -3.89, "rev-vdW-DF2": -3.13, "RPBE": -2.07, "ωB97M-V": -3.67}, {"member": "(10-10), at two bonded surface atoms (bare Al and bare N)", "note": "In its lowest product a fragment is also bonded to a further atom of the surface, and other members may have missed such a form.", "r²SCAN+rVV10": -3.02, "HSE06-D3(BJ)": -3.25, "rev-vdW-DF2": -2.71, "RPBE": -1.69, "ωB97M-V": -3.06}, {"member": "(11-20), at two bonded surface atoms (bare Al and bare N)", "r²SCAN+rVV10": -3.02, "HSE06-D3(BJ)": -3.25, "rev-vdW-DF2": -2.63, "RPBE": -1.46, "ωB97M-V": -2.98}], "agreement": {"margin": 0.03, "all methods but RPBE": {"on_each_member's_sign": {"agree": 3, "disagree": 0}, "on_each_pair's_order": {"agree": 2, "disagree": 0, "too_close_to_tell": 1}}, "all methods": {"on_each_member's_sign": {"agree": 3, "disagree": 0}, "on_each_pair's_order": {"agree": 2, "disagree": 0, "too_close_to_tell": 1}}, "HSE06-D3(BJ) against r²SCAN+rVV10": {"on_each_member's_sign": {"agree": 3, "disagree": 0}, "on_each_pair's_order": {"agree": 2, "disagree": 0, "too_close_to_tell": 1}, "mean_difference": -0.26, "mean_absolute_difference_as_percent_of_the_mean_size": 8.1, "mean_absolute_difference_in_changes_between_members_as_percent_of_their_mean_size": 16.4}, "rev-vdW-DF2 against r²SCAN+rVV10": {"on_each_member's_sign": {"agree": 3, "disagree": 0}, "on_each_pair's_order": {"agree": 2, "disagree": 0, "too_close_to_tell": 1}, "mean_difference": 0.38, "mean_absolute_difference_as_percent_of_the_mean_size": 11.9, "mean_absolute_difference_in_changes_between_members_as_percent_of_their_mean_size": 23.6}, "ωB97M-V against r²SCAN+rVV10": {"on_each_member's_sign": {"agree": 3, "disagree": 0}, "on_each_pair's_order": {"agree": 2, "disagree": 0, "too_close_to_tell": 1}, "mean_difference": -0.0333, "mean_absolute_difference_as_percent_of_the_mean_size": 1.9, "mean_absolute_difference_in_changes_between_members_as_percent_of_their_mean_size": 25.5}, "RPBE against r²SCAN+rVV10": {"on_each_member's_sign": {"agree": 3, "disagree": 0}, "on_each_pair's_order": {"agree": 2, "disagree": 0, "too_close_to_tell": 1}, "mean_difference": 1.46, "mean_absolute_difference_as_percent_of_the_mean_size": 45.7, "mean_absolute_difference_in_changes_between_members_as_percent_of_their_mean_size": 41.8}}}]}